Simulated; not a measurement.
{"formula": "Fe3RhIr3", "space_group": "P6_3/m", "property": "electric field gradients and quadrupole couplings", "method": {"name": "r²SCAN", "program": "dft", "known_error": "These runs use the DFT code's usual PAW data, as the ground state did."}, "notes": ["The gradients are for atoms at rest. Vzz is the tensor's principal value of largest size. A coupling is the size of eQVzz/h, for the isotope's tabulated quadrupole moment Q (Stone, IAEA, INDC(NDS)-0833, 2021).", "Spin–orbit coupling is left out, which can move the gradients at and beside Ir. In our tests it moved some heavy elements' by next to nothing, and Bi's in Bi₂Se₃ by over half.", "The gradients are those of the magnetic state, whose order, uneven filling of the orbitals or slight distortion can give a site a gradient or an asymmetry that the structure's symmetry forbids. Where it makes a site's atoms differ, the largest is given. An NQR line leaves out the hyperfine field of that order, which would split it.", "The remaining notes are on the crystal's structure and ground state.", "r²SCAN puts the magnetic metals Cr, Fe and Co too low in energy beside many of their compounds, so one that has been made can seem unstable, most of all where that element is among its competing phases.", "A non-collinear magnetic order, of which none was calculated, may be lower.", "r²SCAN can give a metal moments that are too large, or that the real one lacks, and can choose the wrong order."], "caution": "Some of these results are doubtful; see the notes after them.", "values": {"sites": {"Fe": {"Vzz_1e21_V_per_m2": -1.69, "asymmetry": 0.44}, "Rh": {"Vzz_1e21_V_per_m2": 0.85, "asymmetry": 0.0}, "Ir": {"Vzz_1e21_V_per_m2": 1.92, "asymmetry": 0.53, "Vzz_axis": "at 85° to its shortest bond (to Fe)", "isotope": "191Ir", "quadrupole_coupling_size_MHz": 37.8, "highest_NQR_line_MHz": 19.7}}}, "structure": {"cell": {"a": 7.076, "c": 4.332}, "sites": [["Fe", "6h", 0.4714, 0.0949, 0.25], ["Rh", "2c", "1/3", "2/3", 0.25], ["Ir", "6h", 0.0386, 0.7952, 0.25]], "relaxed_in": "r²SCAN", "starting_structure": "a calculated one from the Alexandria database"}, "ground_state": {"method": "r²SCAN", "program": "dft", "energy_above_hull_meV_per_atom": 103, "magnetic_order": "antiferromagnetic"}, "notes_on_the_results": {"notes": ["At Ir, a coarser mesh of k-points changes the gradient by 6%.", "By Löwdin's projections in the DFT code, Ir's d orbitals hold 8.00 electrons, and dxy + dx²−y² − (dxz + dyz)/2 − dz² is −0.02, with z along the axis of Vzz. These counts move charge from anions to cations, so they compare only between sites with like neighbours, and to about 0.03 electron. A positive imbalance makes Vzz more positive, but uneven p orbitals, which aren't counted, often outweigh it.", "The gradient at Ir is less sure than the known error says.", "At Fe and Rh, a coarser mesh of k-points may change the gradient by up to a quarter, or by 0.04 × 10²¹ V/m² where it is small.", "The remaining notes are on the crystal's structure and ground state.", "In its magnetic order, a distortion shifts atoms by up to 0.02 Å, which is averaged out in the structure that is given."]}, "run_times": {"this_property": ["r²SCAN single point with electric field gradients (28 atoms, 288 k-points, spin-polarised): 2.0 min on 16 vCPUs (Intel Xeon).", "r²SCAN single point with electric field gradients on a coarser k-mesh as a check (28 atoms, 144 k-points, spin-polarised): 2.3 min on 16 vCPUs (Intel Xeon).", "r²SCAN single point (28 atoms, 294 k-points, spin-polarised): 61 s on 16 vCPUs (AMD EPYC).", "Together these used 85 vCPU-minutes."]}}